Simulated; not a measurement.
{"formula": "PdV2S6", "space_group": "C2/m", "property": "band gap", "method": {"name": "HSE06, without phonons or spin–orbit coupling", "program": "dft", "known_error": "In our tests HSE06 closed several narrow gaps, of up to 0.3 eV, and an optical one of 0.75 eV. A zero can also be false where the real crystal has a lower symmetry."}, "notes": ["The calculation keeps the crystal's symmetry, so it could miss a gap that needs orbitals or charges to order, or atoms to pair."], "values": {"band_gap_eV": 0.0}, "structure": {"cell": {"a": 11.757, "b": 3.08, "c": 9.651, "beta": 115.24}, "sites": [["Pd", "2a", 0, 0, 0], ["V", "4i", 0.3207, 0, 0.7062], ["S", "4i", 0.0136, 0, 0.2482], ["S", "4i", 0.2179, 0, 0.1343], ["S", "4i", 0.3324, 0, 0.4561]], "relaxed_in": "r²SCAN+rVV10", "starting_structure": "a calculated one from the Alexandria database"}, "ground_state": {"method": "r²SCAN+rVV10", "program": "dft", "energy_above_hull_meV_per_atom": 70, "band_gap_eV": 0.0, "magnetic_order": "none"}, "notes_on_the_results": {"notes": ["The valence and conduction bands overlap, by at least 0.54 eV."]}, "run_times": {"this_property": ["HSE06 single point with band energies (9 atoms, 108 k-points, bands at 11 k-points): 23 s on 16 vCPUs (AMD EPYC).", "HSE06 single point (9 atoms, 108 k-points): 20 s on 16 vCPUs (AMD EPYC).", "Together these used 11 vCPU-minutes."]}}